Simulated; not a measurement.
{"formula": "ZrCuP", "space_group": "I4/mmm", "property": "plasma frequency and Fermi velocity", "method": {"name": "r²SCAN", "program": "The DFT code and BoltzTraP2 26.3.1", "known_error": "In our tests on 28 metals, its plasma frequencies missed the measured ones by 13% in the median and were mostly too high, most of all in the magnets Fe and FeSn, at 1.7 and 2.6 times the measured."}, "notes": ["BoltzTraP2 interpolated the bands from 1368 irreducible k-points. The sums over the Fermi surface are at 300 K, without spin–orbit coupling. The plasma frequency is Drude's, unscreened. All electrons are taken to have one mean free path λ, which isn't calculated. Correlations that make electrons heavier are left out."], "structure": {"cell": {"a": 3.686, "c": 13.327}, "sites": [["Zr", "4e", 0, 0, 0.1708], ["Cu", "4c", 0, 0.5, 0], ["P", "4e", 0, 0, 0.3699]], "relaxed_in": "r²SCAN", "starting_structure": "a calculated one from the Alexandria database"}, "values": {"plasma_frequency_eV": 4.42, "rms_fermi_velocity_1e5_m_per_s": 5.56, "resistivity_times_mean_free_path_1e-16_ohm_m2": 14.5, "lowest_plasma_frequency_eV": 3.43, "highest_plasma_frequency_eV": 4.84, "resistivity_times_mean_free_path_along_best_axis_1e-16_ohm_m2": 12.2, "resistivity_times_mean_free_path_along_worst_axis_1e-16_ohm_m2": 23.0}, "ground_state": {"method": "r²SCAN", "program": "dft", "energy_above_hull_meV_per_atom": 97, "magnetic_order": "none"}, "notes_on_the_results": {"notes": ["The plasma frequency is 4.84 eV in the ab plane and 3.43 along c, with a root mean square of 4.42. On their own k-mesh, these sums have 0.37 states per eV and atom at the Fermi level.", "The resistivity times λ is 12.2 × 10⁻¹⁶ Ω m² in the ab plane and 23.0 along c, with a harmonic mean of 14.5."]}, "run_times": {"this_property": ["r²SCAN single point with band energies, 5 runs (6 atoms, 512 k-points): from 9 s (bands at 87 k-points) to 23 s (bands at 320 k-points) on 4 vCPUs, summing to 89 s.", "r²SCAN single point with band energies, 2 runs (6 atoms, 512 k-points): 9 s (bands at 525 k-points) and 15 s (bands at 1,368 k-points) on 16 vCPUs (AMD EPYC).", "BoltzTraP2, band interpolation and Boltzmann transport, 4 runs (6 atoms): from 4 s (5 bands, 87 irreducible k-points) to 16 s (5 bands, 1,368 irreducible k-points) on 4 vCPUs (AMD EPYC), summing to 30 s.", "Together these used 14 vCPU-minutes."]}}